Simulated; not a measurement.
{"formula": "TlAm2Cl6", "space_group": "P-31m", "property": "relaxed structure and formation energy", "method": {"name": "r²SCAN+rVV10", "program": "dft", "known_error": "On compounds of Pa to Cm in our tests, with or without rVV10, it missed over 50 measured formation enthalpies by 0.07 to 0.08 eV per atom and 147 volumes by 2.2% on average."}, "notes": ["DFT took every step of the relaxation. No distortion of lower symmetry was looked for, except any that an order of spins or orbitals brings, so the crystal may be unstable against one.", "The values with spin–orbit coupling rest on a further run, with no atom moved and the spins started along c. All the others leave it out. With Pa to Cm we haven't tested the coupling's effect on the formation energy against measurement, and it can differ much between functionals and between programs.", "The hull is built from a list of measured and predicted phases of these elements, in the same method. Most of those were relaxed by a learned potential and then loosely by DFT, which in a few left the potential's cell as it was.", "In our tests the cohesive energies of Th to Cm missed by up to 1 eV per atom.", "Without spin–orbit coupling, which lowers free atoms of Tl, Pb, Bi and Po, the cohesive energy is too high.", "The density takes Am's mass number as 243.", "The states at the Fermi level are averaged over about 0.1 eV.", "Our list of phases has no other structure of this formula, so none was compared.", "Nearly all the compounds of Am from which the hull is built are copies of like elements' compounds, so a missing competing phase is likelier than usual.", "A partly filled 5f shell has several states in r²SCAN, and a calculation can end in one that is up to 0.1 eV per atom above the lowest, with another gap and another ranking of the magnetic orders. In our tests, r²SCAN's volumes for metals with moments on americium ran from 4 to 15% too large. In our tests against measurement, r²SCAN bound trivalent americium too weakly, by about 0.8 eV for each Am atom, and tetravalent by 0.4. So it can make americium divalent where it really isn't.", "The moments on americium are the spins alone, without the orbital moment. In trivalent americium, the usual kind, the orbital moment cancels the spin, so americium may really have no moment.", "Americium has no stable isotope, so this crystal is radioactive.", "DFT can miss strong correlation in the 5f bands of americium, so the real states at the Fermi level may be quite different.", "Without a U, r²SCAN+rVV10 can turn an insulating oxide or halide with moments into a metal.", "r²SCAN+rVV10 can give a metal moments that are too large, or that the real one lacks, and can choose the wrong order."], "caution": "Some of these results are doubtful; see the notes after them.", "structure": {"cell": {"a": 7.356, "c": 6.318}, "sites": [["Tl", "1a", 0, 0, 0], ["Am", "2d", "1/3", "2/3", 0.5], ["Cl", "6k", 0.368, 0, 0.2592]], "relaxed_in": "r²SCAN+rVV10", "before_relaxation": {"source": "a guess, made by putting other elements into another crystal's structure, with its cell estimated from like compounds, by learned potentials and a fit to DFT's volumes", "space_group": "P-31m", "cell": {"a": 7.201, "c": 6.807}, "sites": [["Tl", "1a", 0, 0, 0], ["Am", "2d", "1/3", "2/3", 0.5], ["Cl", "6k", 0.3634, 0, 0.2745]]}}, "values": {"formation_energy_eV_per_atom": -2.191, "energy_above_hull_meV_per_atom": 74, "cohesive_energy_eV_per_atom": 3.91, "band_gap_eV": 0.0, "states_at_fermi_level_per_eV_per_atom": 0.64, "unenhanced_sommerfeld_coefficient_mJ_per_K2_per_mol_of_atoms": 1.5, "density_g_per_cm3": 5.07, "volume_Å3_per_atom": 32.9, "magnetic_order": "ferromagnetic", "kind_of_order_is_decided_in_this_method": true, "net_moment_μB_per_formula_unit": 13.0, "formation_energy_with_spin_orbit_eV_per_atom": -2.164, "band_gap_with_spin_orbit_eV": 0.0, "states_at_fermi_level_with_spin_orbit_per_eV_per_atom": 1.17, "dimensions_of_bonding": 3, "is_polar": false, "nearest_neighbours_Å": {"Am–Cl": 2.79, "Tl–Cl": 3.16}, "neighbours": {"Tl": "6 Cl at 3.16 Å [TlCl₆ octahedron, angles 84 to 96°]", "Am": "6 Cl at 2.79 Å [AmCl₆ octahedron, angles 81 to 94°]", "Cl": "2 Am at 2.79 Å (99° apart) and 1 Tl at 3.16 Å"}, "lowest_mixture_of_other_formulas": [{"formula": "Am2Cl5", "space_group": "C2/c", "share_of_atoms": 0.778, "formation_energy_eV_per_atom": -2.565, "structure_is_by_analogy": true}, {"formula": "TlCl", "space_group": "Pm-3m", "share_of_atoms": 0.222, "formation_energy_eV_per_atom": -1.214, "structure_is_from": "the Materials Project"}], "energy_above_that_mixture_meV_per_atom": 74}, "notes_on_the_results": {"notes": ["Through its 6 Cl, Tl shares corners with 12 Am. Through its 6 Cl, Am shares edges with 3 Am, and corners with 6 Tl.", "The formation energy is relative to hcp Tl, double hcp Am (antiferromagnetic in r²SCAN+rVV10, unlike the real metal) and Cl₂ molecules.", "The relaxed crystal is itself among the listed phases, one built by analogy with a form of TlPu₂Cl₆.", "Spin–orbit coupling's change in the states at the Fermi level is so large that it may come from a sharp peak in the density of states, and is then unreliable."]}, "run_times": {"relaxation_and_ground_state": ["r²SCAN+rVV10 single point, 8 runs (9 atoms, spin-polarised): from 43 s (5×5×5 k-mesh, light settings) to 86 s (4×4×4 k-mesh) on 4 vCPUs (Intel Xeon), summing to 8.9 min.", "r²SCAN+rVV10 single point, 16 runs (spin-polarised, light settings): from 14 s (9 atoms, 80 k-points) to 3.4 min (36 atoms, 48 k-points) on 16 vCPUs (Intel Xeon), summing to 14 min.", "r²SCAN+rVV10 relaxation, 8 runs (spin-polarised): from 35 s (9 atoms, 150 k-points, 2 steps) to 46 min (36 atoms, 96 k-points, 4 steps) on 16 vCPUs (Intel Xeon), summing to 61 min.", "r²SCAN+rVV10 single point with band energies, 2 runs (9 atoms, 384 k-points, spin-polarised): 40 s (bands at 3 k-points) and 51 s (bands at 95 k-points) on 16 vCPUs (Intel Xeon).", "r²SCAN+rVV10 single point with density of states (9 atoms, 80 k-points, 640-point k-mesh for the density of states, spin-polarised): 30 s on 16 vCPUs (Intel Xeon).", "r²SCAN+rVV10+SOC single point with density of states (9 atoms, 80 k-points, 640-point k-mesh for the density of states): 3.8 min on 16 vCPUs (Intel Xeon).", "Together these used 22 vCPU-hours."]}}